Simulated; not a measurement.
{"formula": "Cu2FeScO4", "space_group": "P-3m1", "property": "magnetocrystalline anisotropy and orbital moments", "method": {"name": "r²SCAN with spin–orbit coupling, in the projected form, by second variation", "program": "dft", "known_error": "On insulators with first-row d³ or high-spin d⁵ ions in our tests, it missed the measured anisotropy by up to 0.35 meV per magnetic atom. On eight of those in the DFT code, second variation missed by up to 0.13 meV, which was half of that crystal's measured value, and gave the wrong sign for one with a tiny anisotropy. r²SCAN has no unique form for spins that can tilt. On 60 random magnets with small cells, in the DFT code but with older PAW data and coarser k-meshes, the spin–orbit part in its multicollinear form, which we trust less, differed from the projected form's by a median of 21%, and had the other sign for 6. In the projected form, second variation came within 10% of self-consistent runs for 56 of the 58 of those that had both."}, "notes": ["These values belong to the calculated collinear order, which may well not be the real one, and another order would have others.", "None of the insulators with first-row d³ or high-spin d⁵ ions that we set against measurement had a measured anisotropy over 0.3 meV per magnetic atom. Where the calculated one was larger, PBE and r²SCAN have differed by as much as a factor of two or three.", "The anisotropy is for 0 K, and includes the dipolar energy. We haven't tested the orbital moments against measurements.", "An element's sites are numbered as they come in the structure.", "The remaining notes are on the crystal's structure and ground state.", "r²SCAN binds monovalent Cu in oxides too weakly against divalent Cu and the metal, by about 0.1 eV for each Cu atom in our test against measurement. So it makes Cu₂O unstable against CuO and Cu, though the real one is stable.", "In our tests on oxides, the gap in r²SCAN with a U missed measured ones by 0.5 eV on average, and was about as often too wide as too narrow.", "r²SCAN+U can choose the wrong magnetic order, or give one to a crystal that really has none."], "caution": "The crystal's structure or ground state is in some doubt; see the notes after the results.", "values": {"anisotropy_constant_MJ_per_m3": 0.58, "anisotropy_energy_meV_per_magnetic_atom": 0.35, "easy_axis": "[0.08 0.15 1]", "hard_axis": "a", "direction_is_clear_of_the_known_error": false, "orbital_moments_μB": {"spins along [0.08 0.15 1]": {"Fe": 0.025}, "spins along [0.50 1 −0.01]": {"Fe": 0.018}}}, "structure": {"cell": {"a": 3.137, "c": 11.36}, "sites": [["Cu", "2d", "1/3", "2/3", 0.2467], ["Fe", "1a", 0, 0, 0], ["Sc", "1b", 0, 0, 0.5], ["O", "2d", "1/3", "2/3", 0.0865], ["O", "2d", "1/3", "2/3", 0.4075]], "relaxed_in": "r²SCAN+U (U = 2.5 eV on Fe)", "starting_structure": "a calculated one from the Open Quantum Materials Database"}, "ground_state": {"method": "r²SCAN+U", "program": "dft", "energy_above_hull_meV_per_atom": 26, "magnetic_order": "antiferromagnetic"}, "notes_on_the_results": {"notes": ["In the calculated order, spins are opposed in 2/3 of the Fe–Fe pairs at 3.14 Å. The real crystal's pattern can be another.", "Spin–orbit coupling is added to the collinear state by second variation. In r²SCAN the spin moments within atomic spheres are Fe ±3.90, O1 ±0.09 μB. This calculation leaves out the U, so its moments and gap differ from the ground state's. Without spin–orbit coupling, and on a rough k-mesh, the gap is about 0.8 eV.", "The easiest direction comes out as [0.08 0.15 1]. Spins along [0.50 1 −0.01] cost 0.349 meV per magnetic atom more, and along a, the hardest, 0.447. The barrier between the first two is K = 0.58 MJ/m³. In our tests on insulators semilocal functionals have missed by as much as this K, so which direction is easiest is in some doubt. The order has less symmetry than the crystal, and this is for the domain whose spins are reversed by the shortest step along [110] and kept by that along a.", "In meV per magnetic atom, the energy along [0.50 1 −0.01] less that along [0.08 0.15 1] is made of +0.366 from spin–orbit coupling in second variation and −0.017 from the dipolar fields between the atoms (without a sample's shape). Half the change in each element's spin–orbit energy is Cu +0.178, Fe +0.166, Sc +0.000, O +0.021. That splits what two elements cause together equally between them, and would add up to the first part if second order were exact.", "Orbital moments are means over a site's atoms, projected on orthogonalised (Löwdin) atomic orbitals, in second variation, and positive where parallel to the atom's spin.", "The dipolar part is summed over the spin density of the run without spin–orbit coupling. It leaves out each atom's field on itself, taking an atom to be all the points that lie nearest to it. With touching spheres as the atoms, it would be −0.008 meV per magnetic atom, in place of −0.017.", "In its projected form, r²SCAN sees the spin density only along the direction that is being tested, so a tilt of the spins away from that direction has no exchange field.", "The finest k-mesh has 480 points, with a smearing of 0.05 eV. The directions are compared by their free energies at that smearing. The PAW data and the cutoff, of 594 eV, are the defaults of the DFT code.", "The remaining notes are on the crystal's structure and ground state.", "In its magnetic order, a distortion shifts atoms by up to 0.01 Å, which is averaged out in the structure that is given."]}, "run_times": {"this_property": ["r²SCAN single point, 2 runs (32 atoms, spin-polarised): 18 s (25 k-points) and 31 s (60 k-points) on 8 vCPUs (Intel Xeon).", "NumPy and SciPy, dipolar sum over the spin density: 16 s on 8 vCPUs (Intel Xeon).", "r²SCAN single point with force-theorem magnetic anisotropy, continued from the converged state, 2 runs (32 atoms, 60 k-points, spin-polarised): 1.8 min and 6.6 min (480-point k-mesh for the non-self-consistent bands) on 8 vCPUs (Intel Xeon).", "Together these used 76 vCPU-minutes."]}}